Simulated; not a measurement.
{"material": "amorphous Sn₃₄In₃₁Zn₃₀Hf₅ oxide", "family": "amorphous oxide semiconductors", "design": {"base": "Sn", "second": "Zn", "second_percent": 30, "third": "Hf", "third_percent": 5, "fourth": "In", "fourth_percent": 31}, "nominal_atomic_percent": {"Hf": 1.96, "In": 12.18, "O": 60.71, "Sn": 13.36, "Zn": 11.79}, "method": "One cell of this glass, which learned potentials quenched from the melt and DFT then relaxed. One cell's values scatter about the glass's. Springs kept the hot anions from pairing. So fast a quench leaves more disorder than a real glass has, and the composition may really crystallise or unmix. VASP then calculated the cells in r²SCAN+rVV10 at one k-point, without spin. A cell counts as relaxed if no force is over 0.15 eV/Å. A learned potential proposes how the ions follow a strain or a field, and directions in which it slides are pinned. That can leave one cell's modulus a fifth too high. The moduli are Voigt's averages, an upper bound. Neighbours are counted within 1.32 times the cation's usual distance to its three nearest anions, and their means are over the cations. The mean bond length averages each kind of bond's median. The formation energy is from the elements' crystals and molecules, whose runs had their own cutoff and k-meshes, with no correction. The electrons' responses are plain r²SCAN's. ε∞ is from our DFT code, by perturbation theory on a 3×3×3 mesh, with the cells as VASP had relaxed them. The ions' part of κ is VASP's, with Born charges from a finite field at one k-point. The spectrum is VASP's, of independent electrons on a 3×3×3 mesh, with the empty bands raised by HSE06's shift. Tauc's line is fitted where α is 30,000 to 200,000 per cm, and no gap is given where it ends well below the cells' lowest transitions. The index is at 633 nm, from our DFT code's ε∞, with that spectrum's dispersion.", "check_against_measurements": {"summary": "Against measurements on dense films and bulk glasses of oxides and oxynitrides, this method's mean error, and its root-mean-square error in a change, were: density 1% low and 5% (45 cases); Young's modulus 18% low and 21% (29 cases); index 1% high and 3% (34 cases); dielectric constant κ 3% low and 37% (76 cases); Tauc gap 13% low and 23% (31 cases, and 1 with no value). Over amorphous materials of all sorts, they were 1% high and 2% for 50 bond lengths, and 1% high and 13% for 53 coordination numbers. No formation energy or thermal conductivity was compared. Those cases had ε∞ from VASP's finite field at one k-point, so the index and κ with our DFT code's ε∞ haven't been compared with measurements.", "properties": {"density": {"bar": "met", "least_change_taken_as_resolved": "12%"}, "Young's modulus": {"bar": "missed, with an error in a change of 21% (23% among films), against a bar of 11% and 64% for predicting no change", "least_change_taken_as_resolved": "26%"}, "refractive index": {"bar": "missed, with an error in a change of 4.1% among films, against a bar of 3.5% and 19% for predicting no change", "least_change_taken_as_resolved": "7%"}, "dielectric constant κ": {"bar": "missed, with an error in a change of 37% (45% among films), against a bar of 15% and 90% for predicting no change", "least_change_taken_as_resolved": "57%"}, "mean bond length": {"bar": "missed, with an error in a change of 2.7% among films, against a bar of 2% and 22% for predicting no change", "least_change_taken_as_resolved": "4%"}, "mean coordination number": {"bar": "missed, with an error in a change of 13% (15% among films), against a bar of 10% and 69% for predicting no change", "least_change_taken_as_resolved": "17%"}}}, "atoms_in_the_cell": {"Hf": 2, "In": 12, "O": 59, "Sn": 13, "Zn": 11}, "density_g_per_cm3": 6.678, "youngs_modulus_gpa": 123.715, "mean_coordination": 5.447, "mean_bond_length_angstrom": 2.094, "formation_energy_ev_per_atom": -1.866, "static_dielectric_constant": 14.948, "refractive_index": 2.117, "bulk_modulus_gpa": 123.012, "shear_modulus_gpa": 46.427, "electronic_dielectric_constant": 4.273, "hse06_gap_between_levels_at_gamma_ev": 2.456, "failures": [], "structure_from_the_learned_potential": {"cubic_cell_side_angstrom": 10.715, "positions_angstrom": {"Hf": [[9.838, 3.557, 2.846], [10.482, 4.96, 9.04]], "In": [[1.947, 3.158, 0.931], [10.396, 8.405, 10.225], [6.462, 4.576, 3.773], [4.621, 7.72, 5.634], [2.307, 7.8, 7.91], [5.448, 7.508, 2.211], [6.083, 10.321, 4.483], [0.362, 8.452, 4.856], [2.954, 5.559, 3.253], [4.144, 0.423, 1.314], [8.01, 5.846, 0.488], [3.563, 4.861, 6.512]], "O": [[2.641, 4.022, 4.689], [3.739, 7.33, 9.408], [1.427, 9.548, 6.317], [9.576, 6.498, 10.043], [9.708, 7.736, 3.387], [4.072, 9.043, 1.87], [1.005, 9.847, 3.446], [7.107, 3.68, 7.86], [8.814, 3.857, 10.09], [6.661, 9.191, 6.332], [0.068, 0.706, 9.415], [8.039, 0.029, 3.483], [6.655, 8.458, 3.623], [8.867, 9.335, 8.937], [9.297, 9.62, 0.925], [1.284, 6.222, 8.969], [3.279, 4.293, 10.367], [1.299, 4.694, 2.186], [5.257, 1.16, 3.227], [0.01, 2.281, 1.492], [4.494, 3.958, 2.644], [4.047, 9.472, 4.628], [2.299, 0.867, 7.792], [10.5, 4.351, 4.643], [9.894, 7.457, 6.308], [1.995, 10.411, 1.069], [2.545, 1.51, 5.128], [7.497, 7.03, 8.05], [6.059, 9.123, 9.375], [1.135, 7.566, 0.859], [1.767, 3.835, 7.212], [6.47, 5.561, 1.921], [1.083, 9.175, 8.886], [10.613, 1.871, 4.067], [3.83, 6.283, 1.374], [7.291, 8.01, 0.991], [4.33, 3.3, 7.758], [9.513, 10.116, 6.273], [9.361, 5.285, 1.986], [6.156, 5.642, 10.052], [9.645, 4.723, 7.313], [7.7, 5.25, 5.238], [1.714, 7.252, 3.519], [7.676, 1.926, 5.828], [7.904, 3.048, 2.927], [4.007, 9.125, 7.335], [6.234, 0.061, 1.053], [5.971, 2.943, 0.475], [2.751, 1.829, 2.384], [8.206, 1.197, 10.484], [4.798, 6.346, 4.061], [5.221, 3.493, 5.216], [6.248, 1.253, 8.488], [10.479, 1.903, 6.748], [3.069, 1.593, 10.347], [5.049, 0.709, 6.115], [2.718, 6.754, 6.167], [5.207, 6.204, 7.096], [0.887, 3.359, 9.736]], "Sn": [[4.974, 4.657, 0.74], [1.009, 2.931, 5.506], [2.654, 2.741, 8.722], [8.346, 8.907, 2.604], [2.133, 8.759, 2.189], [8.405, 8.573, 7.108], [5.621, 7.203, 8.894], [0.254, 0.073, 7.57], [7.16, 2.681, 9.65], [3.169, 10.57, 6.12], [7.562, 9.938, 10.474], [3.9, 2.489, 3.925], [5.935, 2.371, 6.789]], "Zn": [[9.54, 5.731, 5.562], [0.163, 6.439, 2.247], [0.945, 0.862, 2.645], [7.077, 5.457, 7.005], [5.656, 10.203, 7.804], [1.828, 0.057, 9.94], [8.846, 3.097, 6.762], [9.092, 0.887, 4.938], [2.521, 6.295, 10.537], [9.975, 2.062, 10.437], [7.016, 1.543, 2.104]]}}, "structure_relaxed_by_dft": {"cubic_cell_side_angstrom": 10.711, "positions_angstrom": {"Hf": [[9.841, 3.557, 2.85], [10.485, 4.95, 9.03]], "In": [[1.951, 3.148, 0.938], [10.399, 8.404, 10.229], [6.458, 4.596, 3.779], [4.644, 7.717, 5.634], [2.311, 7.793, 7.907], [5.449, 7.504, 2.207], [6.075, 10.32, 4.479], [0.372, 8.446, 4.852], [2.949, 5.562, 3.259], [4.153, 0.429, 1.309], [8.013, 5.834, 0.484], [3.555, 4.87, 6.514]], "O": [[2.642, 4.024, 4.697], [3.739, 7.327, 9.41], [1.41, 9.558, 6.308], [9.593, 6.489, 10.051], [9.7, 7.745, 3.389], [4.082, 9.046, 1.857], [1.029, 9.85, 3.46], [7.096, 3.671, 7.854], [8.808, 3.852, 10.074], [6.642, 9.166, 6.32], [0.095, 0.721, 9.415], [8.03, 0.031, 3.483], [6.649, 8.453, 3.623], [8.87, 9.332, 8.93], [9.295, 9.619, 0.931], [1.291, 6.216, 8.951], [3.287, 4.284, 10.361], [1.3, 4.684, 2.191], [5.253, 1.158, 3.222], [0.003, 2.28, 1.492], [4.478, 3.955, 2.636], [4.031, 9.461, 4.614], [2.3, 0.869, 7.784], [10.492, 4.347, 4.645], [9.89, 7.461, 6.302], [1.984, 10.405, 1.061], [2.545, 1.515, 5.132], [7.501, 7.031, 8.064], [6.057, 9.12, 9.377], [1.141, 7.566, 0.862], [1.754, 3.84, 7.221], [6.47, 5.559, 1.919], [1.082, 9.166, 8.878], [10.615, 1.878, 4.066], [3.828, 6.285, 1.376], [7.287, 8.002, 0.979], [4.319, 3.293, 7.743], [9.487, 10.12, 6.284], [9.353, 5.288, 1.996], [6.15, 5.625, 10.048], [9.621, 4.727, 7.31], [7.675, 5.323, 5.229], [1.705, 7.25, 3.517], [7.669, 1.912, 5.834], [7.899, 3.063, 2.938], [3.99, 9.125, 7.329], [6.243, 0.059, 1.063], [5.973, 2.936, 0.485], [2.749, 1.821, 2.386], [8.202, 1.181, 10.424], [4.8, 6.339, 4.061], [5.227, 3.492, 5.207], [6.212, 1.256, 8.486], [10.483, 1.896, 6.748], [3.112, 1.579, 10.338], [5.038, 0.71, 6.096], [2.718, 6.761, 6.15], [5.203, 6.198, 7.107], [0.898, 3.364, 9.745]], "Sn": [[4.971, 4.652, 0.744], [1.014, 2.933, 5.51], [2.653, 2.73, 8.719], [8.335, 8.907, 2.601], [2.142, 8.761, 2.187], [8.395, 8.569, 7.105], [5.622, 7.194, 8.901], [0.244, 0.066, 7.576], [7.147, 2.676, 9.644], [3.158, 10.562, 6.108], [7.561, 9.929, 10.47], [3.898, 2.489, 3.923], [5.925, 2.368, 6.78]], "Zn": [[9.532, 5.735, 5.55], [0.165, 6.438, 2.247], [0.925, 0.848, 2.626], [7.1, 5.451, 7.025], [5.636, 10.198, 7.806], [1.863, 0.038, 9.916], [8.853, 3.075, 6.776], [9.097, 0.887, 4.929], [2.516, 6.29, 10.536], [9.965, 2.063, 10.431], [7.008, 1.556, 2.118]]}}, "run_times": ["r²SCAN response to a field in our DFT code, 4 runs (97 to 102 atoms): 29 to 34 s each on one H100."]}